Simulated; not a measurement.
{"formula": "MgAu4Zn5", "space_group": "C2/m", "property": "plasma frequency and Fermi velocity", "method": {"name": "r²SCAN", "program": "The DFT code and BoltzTraP2 26.3.1", "known_error": "In our tests on 28 metals, its plasma frequencies missed the measured ones by 13% in the median and were mostly too high, most of all in the magnets Fe and FeSn, at 1.7 and 2.6 times the measured."}, "notes": ["BoltzTraP2 interpolated the bands from 8486 irreducible k-points. The sums over the Fermi surface are at 300 K, without spin–orbit coupling. The plasma frequency is Drude's, unscreened. All electrons are taken to have one mean free path λ, which isn't calculated. Correlations that make electrons heavier are left out."], "structure": {"cell": {"a": 13.349, "b": 4.42, "c": 5.583, "beta": 104.25}, "sites": [["Mg", "2a", 0, 0, 0], ["Au", "4i", 0.2035, 0, 0.3304], ["Au", "4i", 0.4043, 0, 0.1926], ["Zn", "2c", 0, 0, 0.5], ["Zn", "4i", 0.2124, 0, 0.8413], ["Zn", "4i", 0.3983, 0, 0.6747]], "relaxed_in": "r²SCAN", "starting_structure": "a calculated one from the Alexandria database"}, "values": {"plasma_frequency_eV": 7.53, "rms_fermi_velocity_1e5_m_per_s": 12.1, "resistivity_times_mean_free_path_1e-16_ohm_m2": 11.0, "lowest_plasma_frequency_eV": 7.12, "highest_plasma_frequency_eV": 8.27, "resistivity_times_mean_free_path_along_best_axis_1e-16_ohm_m2": 9.39, "resistivity_times_mean_free_path_along_worst_axis_1e-16_ohm_m2": 12.2}, "ground_state": {"method": "r²SCAN", "program": "dft", "energy_above_hull_meV_per_atom": 29, "magnetic_order": "none"}, "notes_on_the_results": {"notes": ["The plasma frequency is 8.27 eV along b, 7.16 at 17° from [101] and 7.12 at 27° from c, with a root mean square of 7.53. On their own k-mesh, these sums have 0.24 states per eV and atom at the Fermi level.", "The resistivity times λ is 9.39 × 10⁻¹⁶ Ω m² along b, 11.8 at 17° from a and 12.2 at 17° from the normal to the ab plane, with a harmonic mean of 11.0."]}, "run_times": {"this_property": ["r²SCAN single point with band energies, 17 runs (10 atoms, 315 k-points): from 11 s (bands at 128 k-points) to 32 s (bands at 1,212 k-points) on 16 vCPUs (AMD EPYC), summing to 6.9 min.", "BoltzTraP2, band interpolation and Boltzmann transport, 4 runs (10 atoms): from 10 s (5 bands, 128 irreducible k-points) to 40 s (6 bands, 2,731 irreducible k-points) on 4 vCPUs (Intel Xeon), summing to 74 s.", "BoltzTraP2, band interpolation and Boltzmann transport (10 atoms, 6 bands, 8,486 irreducible k-points): 4.0 min on 32 vCPUs (AMD EPYC).", "Together these used 4.1 vCPU-hours."]}}